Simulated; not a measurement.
{"formula": "C16H14O4S", "space_group": "P-1", "property": "spin–orbit splittings at the band edges", "method": {"name": "r²SCAN with spin–orbit coupling", "program": "dft", "known_error": "In our tests on 11 semiconductors with no atom heavier than tellurium, r²SCAN's split-off energies were typically 5% under the measured ones (in Carrier and Wei, arXiv:cond-mat/0403409), while its gaps are usually too narrow, and its spin splittings have had only one test against measurement (Sakano et al., arXiv:1205.3005)."}, "notes": ["The bands, and so the gap, were made self-consistent with spin–orbit coupling, with no atom moved.", "The crystal has an inversion, which with time reversal keeps every level twofold, so no band's spins are split.", "Coordinates of k are in the reciprocal axes of the conventional cell.", "The remaining notes are on the crystal's structure and ground state.", "In a crystal of molecules, the gap in r²SCAN+rVV10 was typically 35 to 45% narrower than by G₀W₀ in our tests."], "structure": {"cell": {"a": 7.69, "b": 8.995, "c": 10.356, "alpha": 83.99, "beta": 79.55, "gamma": 90.02}, "sites": [["C", "2i", 0.0181, 0.4409, 0.3321], ["C", "2i", 0.0183, 0.4509, 0.1859], ["C", "2i", 0.2114, 0.1594, 0.9607], ["C", "2i", 0.2183, 0.9127, 0.4615], ["C", "2i", 0.2559, 0.9297, 0.5858], ["C", "2i", 0.2791, 0.5917, 0.832], ["C", "2i", 0.2871, 0.897, 0.9872], ["C", "2i", 0.2893, 0.112, 0.8421], ["C", "2i", 0.3009, 0.8035, 0.3883], ["C", "2i", 0.3322, 0.96, 0.8574], ["C", "2i", 0.3421, 0.7456, 0.0043], ["C", "2i", 0.3803, 0.84, 0.6365], ["C", "2i", 0.4141, 0.7015, 0.8626], ["C", "2i", 0.4288, 0.8522, 0.77], ["C", "2i", 0.4246, 0.7124, 0.4386], ["C", "2i", 0.466, 0.7323, 0.5607], ["H", "2i", 0.0044, 0.4356, 0.8548], ["H", "2i", 0.0397, 0.3264, 0.3713], ["H", "2i", 0.1251, 0.5123, 0.3487], ["H", "2i", 0.1067, 0.5216, 0.6142], ["H", "2i", 0.1411, 0.4107, 0.1328], ["H", "2i", 0.1234, 0.9852, 0.4221], ["H", "2i", 0.168, 0.2707, 0.9777], ["H", "2i", 0.1874, 1.0133, 0.6431], ["H", "2i", 0.2714, 0.7876, 0.2922], ["H", "2i", 0.3163, 0.1865, 0.7518], ["H", "2i", 0.4348, 0.4744, 0.1287], ["H", "2i", 0.4353, 0.3368, 0.4009], ["H", "2i", 0.4298, 0.1181, 0.2471], ["H", "2i", 0.4902, 0.6276, 0.3811], ["O", "2i", 0.118, 0.6475, 0.8428], ["O", "2i", 0.3179, 0.4665, 0.8064], ["O", "2i", 0.3402, 0.661, 0.1049], ["O", "2i", 0.4219, 0.3651, 0.1451], ["S", "2i", 0.1902, 0.0227, 0.0905]], "relaxed_in": "r²SCAN+rVV10", "starting_structure": "a measured one from the Crystallography Open Database"}, "values": {"r²SCAN_gap_without_the_coupling_eV": 3.03, "r²SCAN_gap_with_the_coupling_eV": 3.03, "valence_top_at": "zone-boundary point k = (0, 0.5, 0.5)", "conduction_bottom_at": "zone-boundary point k = (0, 0, 0.5)", "valence_spin_splitting_meV": 0, "valence_spin_splitting_coefficient_α_eV_Å": 0, "conduction_spin_splitting_meV": 0, "conduction_spin_splitting_coefficient_α_eV_Å": 0}, "ground_state": {"method": "r²SCAN+rVV10", "program": "dft", "energy_above_hull_meV_per_atom": 212, "magnetic_order": "none"}, "notes_on_the_results": {"notes": ["Without the coupling, neither edge is a threefold level that lies clear of the other bands, so no split-off energy is given."]}, "run_times": {"this_property": ["r²SCAN single point, 2 runs (70 atoms): 11 s (18 k-points) and 12 s (60 k-points) on 16 vCPUs.", "r²SCAN single point with band energies, 2 runs (70 atoms, 18 k-points): 14 s (bands at 66 k-points) and 16 s (bands at 14 k-points) on 16 vCPUs.", "r²SCAN+SOC single point with band energies (70 atoms, 18 k-points, with a search for the band edges over many further k-points): 18 s on 16 vCPUs (AMD EPYC).", "Together these used 19 vCPU-minutes."]}}